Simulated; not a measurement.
{"formula": "YAg6Al6", "space_group": "Immm", "property": "electric field gradients and quadrupole couplings", "method": {"name": "r²SCAN", "program": "dft", "known_error": "In our tests on 74 crystals, 83 quadrupole couplings of various elements lay typically 10% from the measured ones, and within 25% four times in five, though small ones can be far off."}, "notes": ["The gradients are for atoms at rest. Vzz is the tensor's principal value of largest size. A coupling is the size of eQVzz/h, for the isotope's tabulated quadrupole moment Q (Stone, IAEA, INDC(NDS)-0833, 2021). A site's number counts its element's sites in the structure's order."], "caution": "Some of these results are doubtful; see the notes after them.", "values": {"sites": {"Y": {"Vzz_1e21_V_per_m2": -2.55, "asymmetry": 0.63}, "Ag1": {"Vzz_1e21_V_per_m2": 5.49, "asymmetry": 0.9}, "Ag2": {"Vzz_1e21_V_per_m2": 4.1, "asymmetry": 0.84}, "Al1": {"Vzz_1e21_V_per_m2": -2.3, "asymmetry": 0.91, "Vzz_axis": "along b (towards a neighbouring Al)", "isotope": "27Al", "quadrupole_coupling_size_MHz": 8.14, "highest_NQR_line_MHz": 2.18}, "Al2": {"Vzz_1e21_V_per_m2": 2.01, "asymmetry": 0.83, "Vzz_axis": "along a", "isotope": "27Al", "quadrupole_coupling_size_MHz": 7.12, "highest_NQR_line_MHz": 1.94}, "Al3": {"Vzz_1e21_V_per_m2": -1.63, "asymmetry": 0.82, "Vzz_axis": "along b", "isotope": "27Al", "quadrupole_coupling_size_MHz": 5.78, "highest_NQR_line_MHz": 1.57}}}, "structure": {"cell": {"a": 5.482, "b": 9.012, "c": 9.29}, "sites": [["Y", "2a", 0, 0, 0], ["Ag", "4h", 0, 0.295, 0.5], ["Ag", "8k", 0.25, 0.25, 0.25], ["Al", "4g", 0, 0.3515, 0], ["Al", "4i", 0, 0, 0.3549], ["Al", "4j", 0.5, 0, 0.2205]], "relaxed_in": "r²SCAN", "starting_structure": "a guess, made by putting other elements into another crystal's structure, and relaxing or resizing it with learned potentials"}, "ground_state": {"method": "r²SCAN", "program": "dft", "energy_above_hull_meV_per_atom": 23, "magnetic_order": "none"}, "notes_on_the_results": {"notes": ["By Löwdin's projections, Al1's p orbital along the axis of Vzz holds 0.89 electrons, and the two across it 0.77 each on average; Al2's p orbital along the axis of Vzz holds 0.66 electrons, and the two across it 0.88 each on average; Al3's p orbital along the axis of Vzz holds 0.97 electrons, and the two across it 0.82 each on average. These counts move charge from anions to cations, so they compare only between sites with like neighbours, and to about 0.03 electron. In our tests such counts followed large changes of a gradient, but not always those of about 10%.", "At Y, Ag1 and Ag2, a coarser mesh of k-points may change the gradient by up to a quarter, or by 0.04 × 10²¹ V/m² where it is small.", "Where the asymmetry is near 1, Vzz's sign and axis say little.", "The remaining notes are on the crystal's structure and ground state.", "Another structure of this formula, one from Alexandria in space group Immm too but with its atoms arranged differently, lies 14 meV per atom below the crystal."]}, "run_times": {"this_property": ["r²SCAN single point with electric field gradients, 2 runs (13 atoms): 9 s (384 k-points) and 14 s (864 k-points) on 16 vCPUs (Intel Xeon).", "r²SCAN single point (13 atoms, 384 k-points): 14 s on 16 vCPUs (Intel Xeon).", "Together these used 9.9 vCPU-minutes."]}}